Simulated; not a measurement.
{"formula": "CaGa4S7", "space_group": "Pmn2_1", "property": "effective masses", "method": {"name": "r²SCAN without spin–orbit coupling or phonons, as the bare bands' conductivity masses, averaged over each edge's carriers at 300 K", "program": "The DFT code and BoltzTraP2 26.3.1", "known_error": "In our tests against HSE06 with spin–orbit coupling, r²SCAN's mean masses were 8% off for the electrons of 12 semiconductors and 13% off for the holes of nine, which were mostly too light."}, "notes": ["A carrier's mass is the harmonic mean over directions.", "The distance to the next band is the least at one k-point, among the states within 0.1 eV of the edge.", "Coordinates of k are in the reciprocal axes of the conventional cell.", "The remaining notes are on the crystal's structure and ground state.", "The gap in r²SCAN is typically 20 to 30% too narrow, by our tests."], "structure": {"cell": {"a": 15.043, "b": 6.261, "c": 6.08}, "sites": [["Ca", "2a", 0, 0.0802, 0], ["Ga", "4b", 0.1209, 0.6512, 0.2265], ["Ga", "4b", 0.2491, 0.8336, 0.7377], ["S", "2a", 0, 0.8192, 0.3668], ["S", "4b", 0.1158, 0.7246, 0.86], ["S", "4b", 0.1168, 0.303, 0.3202], ["S", "4b", 0.249, 0.8128, 0.3539]], "relaxed_in": "r²SCAN", "starting_structure": "a calculated one from the Alexandria database"}, "values": {"electron_mass_mₑ": 0.49, "electron_masses_by_direction_mₑ": {"along a": 0.25, "along c": 0.71, "along b": 1.3}, "electron_density_of_states_mass_mₑ": 0.53, "effective_density_of_conduction_states_at_300_K_per_cm3": 9.6e+18, "conduction_bottom_at": "Γ", "distance_to_the_next_conduction_band_eV": 0.18, "hole_mass_mₑ": 1.8, "hole_masses_by_direction_mₑ": {"along c": 0.69, "along a": 8.1, "along b": 25}, "hole_density_of_states_mass_mₑ": 4.8, "effective_density_of_valence_states_at_300_K_per_cm3": 2.7e+20, "valence_top_at": "zone-boundary point k = (0, 0.5, 0)", "distance_to_the_next_valence_band_eV": 0.0}, "ground_state": {"method": "r²SCAN", "program": "dft", "energy_above_hull_meV_per_atom": 50, "magnetic_order": "none"}, "notes_on_the_results": {"notes": ["The valence band comes within 0.02 eV of its top at Γ too."]}, "run_times": {"this_property": ["r²SCAN single point with band energies, 6 runs (24 atoms, 18 k-points): from 18 s (bands at 27 k-points) to 90 s (bands at 320 k-points) on 16 vCPUs (AMD EPYC), summing to 5.8 min.", "BoltzTraP2, band interpolation and Boltzmann transport (24 atoms, 9 bands, 568 irreducible k-points): 11 s on 4 vCPUs (AMD EPYC).", "Together these used 93 vCPU-minutes."]}}